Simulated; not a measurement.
{"formula": "Cu2CdSiSeS3", "space_group": "Cm", "property": "point defect", "of": {"defect": "interstitial H"}, "method": {"name": "HSE06 supercell at one k-point, with the atoms held where r²SCAN left them after a search in PBEsol, and corrected for its size", "program": "VASP 6.6.1, with our DFT code for the band gap and the permittivities, and pydefect 0.10.1 for the correction", "known_error": "Hydrogen's levels were 0.09 eV from measured ones on average in eight semiconductors."}, "notes": ["Charges from +1 to −1 were calculated, in a supercell of 48 atoms whose images lie 10.1 Å apart. There, at one mean-value k-point, away from Γ, VASP relaxed 14 defect structures with PBEsol, and then, with r²SCAN, the best at each charge that the defect held. A relaxation stops, often at its first step in the second functional, once it is predicted to gain under 4 meV more in the first or 8 meV in the second, and that gain is counted. One that runs out of steps may have up to 50 meV left. The size correction (after Kumagai and Oba) uses a static permittivity of 9.2 to 10.3 by axis.", "Only its likeliest places were calculated, so a lower one may have been missed. Only the nearest neighbours are listed, so longer bonds may be left out.", "The remaining notes are on the crystal's structure and ground state.", "r²SCAN puts Cu's and Ag's filled d levels too high, so such a compound's gap is typically 0.6 to 1.1 eV too narrow, and can close."], "caution": "Some of these results are doubtful; see the notes after them.", "structure": {"cell": {"a": 7.823, "b": 7.805, "c": 6.473, "beta": 126.49}, "sites": [["Cu", "4b", 0, 0.2357, 0], ["Cd", "2a", 0.4908, 0, 0.4784], ["Si", "2a", 0.9813, 0, 0.4806], ["Se", "2a", 0.3443, 0, 0.7537], ["S", "2a", 0.8945, 0, 0.7394], ["S", "4b", 0.3595, 0.2823, 0.2265]], "relaxed_in": "r²SCAN", "starting_structure": "a calculated one from the Open Quantum Materials Database"}, "values": {"host_band_gap_eV": 2.09, "stable_charges": null, "transition_levels": [{"charges": "+1/-1", "above_valence_band_eV": null, "below_conduction_band_eV": null}]}, "ground_state": {"method": "r²SCAN", "program": "our DFT code", "energy_above_hull_meV_per_atom": 14, "magnetic_order": "none"}, "notes_on_the_results": {"notes": ["VASP then ran HSE06 on two of the defect's structures and on the perfect cell, with the atoms held. Those are the states that were stable in r²SCAN or might become so, and the hybrid hasn't tested any other charge. The valence-band top is the perfect cell's highest level, moved by r²SCAN's step from its k-point to the true top, and the gap of 2.1 eV is HSE06's by our DFT code.", "As the Fermi level rises through the gap, the defect's charge seems to go from +1 to −1. (+1/−1) isn't settled: at a charge of 0, not every starting structure settled in the search for a distortion that traps its electron. Whatever that state's energy, the charges +1 and −1 cross 1.16 eV above the valence-band top and 0.93 eV below the conduction-band bottom, so the donor level is at least that deep. The charge of −1 may not be stable at all, since the state at a charge of 0 may lie lower.", "Counting from the valence-band top, the study from r²SCAN's energies, in the same gap, has (+1/−1) unsettled at 1.14 eV.", "At a charge of +1, it has 1 S at 1.39 Å, and one Cu atom has moved 0.7 Å away from it. At a charge of −1, it has 1 Si at 1.49 Å.", "Not every starting structure settled in the search for a distortion that traps an electron at a charge of +1, so a lower state at a charge of 0 may have been missed."]}, "run_times": {"this_property": ["Our DFT code, r²SCAN single point (8 atoms, 60 k-points): 7 s on 4 vCPUs (AMD EPYC 9R45).", "Our DFT code, HSE06 single point with band energies (8 atoms, 100 k-points, bands at 3 k-points): 95 s on 16 vCPUs (AMD EPYC).", "Our DFT code, r²SCAN single point with band energies (8 atoms, 128 k-points, bands at 4 k-points): 14 s on 4 vCPUs (AMD EPYC).", "Our DFT code, r²SCAN DFPT Γ-point phonons, permittivity and Born charges with their ground state (8 atoms, 128 k-points, further k-points of its own for the field's response): 3.9 min on 16 vCPUs (Intel Xeon).", "pydefect, finite-size charge corrections, 20 runs: 2 to 3 s each on 4 vCPUs, summing to 55 s.", "Its runs, timed or not, include those on the perfect crystal, and the semilocal search for the defect's structures."]}}